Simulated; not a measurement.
{"formula": "RbZn2(BO3)Cl2", "space_group": "R32", "property": "point defect", "of": {"defect": "F on O's site"}, "method": {"name": "r²SCAN supercell at one k-point, searched from several starting structures in PBEsol, relaxed in VASP, given its energies by single points in our DFT code, corrected for its size, and set against HSE06's band edges", "program": "VASP 6.6.1 for the supercells' structures, with our DFT code for their energies, our DFT code for the band edges and the permittivity, and pydefect 0.10.1 for the correction", "known_error": "Twenty donors' levels were 0.15 eV from measured ones on average, but the seven deeper than 0.1 eV were 0.4 off and the worst 1.4; formation energies were 0.5 eV off for Schottky and Frenkel pairs, nearly all in halides, and a like calculation of neutral oxygen vacancies was 0.8 eV off. All those tests but the oxygen vacancies' had VASP's energies for the supercells, and not our DFT code's. The cells weren't relaxed again in our DFT code, which would usually change the energies only slightly. A capture's relaxation and emission peak are more sensitive to that."}, "notes": ["Charges from +1 to −1 were calculated, in a supercell of 54 atoms whose images lie 9.9 Å apart. There, at one mean-value k-point, away from Γ, VASP relaxed eleven defect structures with PBEsol, and then, with r²SCAN, the best at each charge that the defect held. A relaxation stops, often at its first step in the second functional, once it is predicted to gain under 4 meV more in the first or 8 meV in the second, and that gain is counted. One that runs out of steps may have up to 50 meV left. The size correction (after Kumagai and Oba) uses a static permittivity of 4.5 to 5.2 by axis.", "The remaining notes are on the crystal's structure and ground state.", "The gap in r²SCAN is typically 20 to 30% too narrow, by our tests."], "structure": {"cell": {"a": 4.972, "c": 27.379}, "sites": [["Rb", "3a", 0, 0, 0], ["Zn", "6c", 0, 0, 0.1926], ["B", "3b", 0, 0, 0.5], ["O", "9e", 0.7236, 0, 0.5], ["Cl", "6c", 0, 0, 0.275]], "relaxed_in": "r²SCAN", "starting_structure": "a calculated one from the Open Quantum Materials Database"}, "values": {"host_band_gap_eV": 5.61, "stable_charges": [1, -1], "transition_levels": [{"charges": "+1/-1", "above_valence_band_eV": 3.98, "below_conduction_band_eV": 1.62}], "formation_energy_with_fermi_level_at_valence_band_top_eV": {"+1": -2.07, "0": 2.29, "-1": 5.9}, "formation_energy_with_fermi_level_in_mid_gap_eV": 0.73, "growth_for_these_energies": {"favours_the_defect": "most", "chemical_potentials_from_elements_at_0_K_eV": {"F": -3.89, "O": -3.32}, "in_equilibrium_with": ["elemental Zn", "solid Zn₄B₆O₁₃ from the Materials Project", "solid Rb₂ZnCl₄ from the Materials Project", "solid ZnF₂ from the Materials Project"]}, "capture_of_a_carrier": {"charge_before": -1, "captures": "hole", "zero_phonon_line_eV": 3.61, "relaxation_energy_eV": 1.19, "mean_phonon_energy_meV": 52, "huang_rhys_factor": null, "classical_barrier_to_nonradiative_capture_eV": null, "emission_peak_if_radiative_eV": 2.42, "emission_width_at_300_K_eV": 0.67}}, "ground_state": {"method": "r²SCAN", "program": "our DFT code", "energy_above_hull_meV_per_atom": 0, "magnetic_order": "none"}, "notes_on_the_results": {"notes": ["Aligned by the mean electrostatic potential, HSE06's valence-band top lies 0.90 eV below r²SCAN's, and its conduction-band bottom 0.34 eV above r²SCAN's, whose gap is 4.37 eV with the supercell's settings. Unless it is said below, a deep level stays put while those edges move, so its depth changes by that edge's shift.", "The formation energies and levels are from single points in our DFT code with r²SCAN, at the same k-point, on the structures that VASP relaxed: the perfect cell's and the defect's at charges of +1, 0 and −1. The elements' energies are our DFT code's too, as the chemical potentials are. The structures, the spins, the orbitals that decide which states count and the relaxation that follows a capture are VASP's. So are r²SCAN's own gap and band edges above, and the energy by which the perfect crystal traps a carrier, which therefore compares only roughly with the energies here.", "The level (+1/−1) takes more than one electron at once (negative U), and there the charge 0 lies 0.37 eV higher.", "At a charge of +1, it has 1 B at 1.44 Å, where O had 1 B at 1.37 Å and 2 Zn at 1.95 Å (of which 2 Zn are now 2.27 Å away). At a charge of −1, it has 1 B at 1.38 Å, where O had 1 B at 1.37 Å and 2 Zn at 1.95 Å (of which 2 Zn are now 3.14 to 3.55 Å away), and lies 2.5 Å off the site, and one B atom has moved 0.9 Å away from the defect's site.", "At a charge of −1 the defect can capture a hole from the valence-band top, which frees 3.61 eV. The atoms then move, by 6.0 amu^½ Å in mass-weighted distance, and give 1.19 eV to phonons, so the emission peaks at 2.42 eV. Of that relaxation, 0.34 eV is the correction for the cell's size, mostly for the ions' polarisation beyond it. The motion and its forces are only those within the cell. By the forces that set off that motion, the phonons' mean energy is 52 meV. That makes the band 0.59 eV wide at half its height in the cold, and 0.67 eV at 300 K. The classical barrier to capture and the Huang–Rhys factor are too sensitive to the small forces that were left on the initial structure to be given. Any error in HSE06's gap passes into these energies. This capture is at the level (0/−1), 3.61 eV above the valence-band top and 2.00 eV below the conduction-band bottom. That isn't among the levels above, since the state at a charge of 0 misses being stable by 0.37 eV where it comes nearest. In that state, with one unpaired electron and 56% of the atoms' spin on two Zn, it has 1 B at 1.37 Å, where O had 1 B at 1.37 Å and 2 Zn at 1.95 Å (of which 2 Zn are now 2.97 to 3.42 Å away), and lies 2.2 Å off the site, and one B atom has moved 0.9 Å away from the defect's site. Stiff modes rule the phonons' mean energy, and far softer ones the atoms' motion, so a Huang–Rhys factor made from that energy couldn't be trusted. The hole is taken from its band's edge, though by this method it first traps itself in this crystal, by 0.42 eV, which would lower the zero-phonon line by as much. In our tests in GaN, this method's emission peaks were 0.15 to 0.9 eV too low.", "Cl₂, F₂ and O₂ are taken as no richer than at 1000 K and 1 bar, and all else is at 0 K. With the Fermi level less than 2.07 eV above the valence-band top its energy is below zero, so it would form until it had pushed the Fermi level back.", "At a charge of −1 it has moved so far that it is really an interstitial beside a vacancy. Only the nearest neighbours are listed, so longer bonds may be left out. HSE06 often makes so wide a gap too narrow, by a few tenths of an eV or, in the widest, by over 2 eV, so levels may lie further from one edge or both than is given, and one just inside the true gap may be missed. The edges' error also passes into the formation energies of charged states, and of those with a shallow or localised carrier."]}, "run_times": {"this_property": ["Our DFT code, r²SCAN single point (9 atoms, 49 k-points): 8 s on 4 vCPUs (AMD EPYC).", "Our DFT code, HSE06 single point with band energies (9 atoms, 32 k-points, bands at 1 k-point): 23 s on 16 vCPUs (AMD EPYC).", "Our DFT code, r²SCAN single point with band energies (9 atoms, 108 k-points, bands at 4 k-points): 10 s on 4 vCPUs (AMD EPYC).", "Our DFT code, r²SCAN DFPT Γ-point phonons, permittivity and Born charges with their ground state (9 atoms, 49 k-points, further k-points of its own for the field's response): 23 s on 16 vCPUs (AMD EPYC).", "pydefect, finite-size charge corrections, 11 runs: 2 to 3 s each on 4 vCPUs (AMD EPYC), summing to 26 s.", "Our DFT code, r²SCAN single point, 4 runs (54 atoms, 1 k-point): from 38 s to 85 s (spin-polarised) on 4 vCPUs (Intel Xeon), summing to 3.5 min.", "Its runs, timed or not, include those on the perfect crystal, and any on an element, but not those behind its hull of competing phases."]}}